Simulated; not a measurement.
{"formula": "PbAl2SiO6", "space_group": "C2/c", "property": "Bader charges", "method": {"name": "r²SCAN, with Bader's analysis of the density", "program": "our DFT code", "known_error": "In our tests on over 100 crystals, our DFT code's and VASP's mean charges of an element differed by 0.01 e in the median, and by about 0.3 e at most, in perchlorates, where our DFT code's match a calculation with all the electrons."}, "notes": ["A Bader charge is not an oxidation state: in a salt it's usually smaller, and in an alloy it also counts how the atoms share the space.", "Our own script averages the atoms' charges, and gives any maximum of the density on a bond between two like atoms of a non-metal or metalloid to those atoms.", "The values leave out spin–orbit coupling.", "The remaining notes are on the crystal's structure and ground state.", "The gap in r²SCAN is typically 20 to 30% too narrow, by our tests.", "With spin–orbit coupling a gap in r²SCAN is usually too narrow, so it needn't be nearer the real one than the gap without."], "caution": "The crystal's structure or ground state is in some doubt; see the notes after the results.", "values": {"mean_charges_e": {"Pb": 1.47, "Al": 2.57, "Si": 3.33, "O": -1.66}, "mean_basin_volumes_Å3": {"Pb": 22.4, "Al": 3.6, "Si": 2.7, "O": 17.4}}, "structure": {"cell": {"a": 9.34, "b": 11.203, "c": 5.582, "beta": 110.41}, "sites": [["Pb", "4e", 0, 0.1441, 0.25], ["Al", "8f", 0.2458, 0.0815, 0.8565], ["Si", "4e", 0, 0.7065, 0.25], ["O", "8f", 0.0669, 0.3678, 0.013], ["O", "8f", 0.134, 0.2078, 0.7183], ["O", "8f", 0.1861, -0.0183, 0.5952]], "relaxed_in": "r²SCAN", "starting_structure": "a calculated one from the Alexandria database"}, "ground_state": {"method": "r²SCAN", "program": "our DFT code", "energy_above_hull_meV_per_atom": 55, "magnetic_order": "none"}, "notes_on_the_results": {"notes": ["The remaining notes are on the crystal's structure and ground state.", "The crystal's relaxation moved far from the starting structure."]}, "run_times": {"this_property": ["Our DFT code, r²SCAN single point with Bader charges (20 atoms, 168 k-points): 15 s on 16 vCPUs (Intel Xeon)."]}}